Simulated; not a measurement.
{"material": "ReSi on 3C-SiC(001)", "family": "contacts to silicon carbide", "design": {"semiconductor": "3C-SiC", "face": "(001)", "contact": "ReSi"}, "name": "ReSi on 3C-SiC(001)", "semiconductor": "3C-SiC", "semiconductor_face": "(001)", "contact": "ReSi", "contact_structure": "relaxed from COD 4124670", "contact_space_group": "P2_13", "spin": "none, so any magnetic order is left out", "terminating_element": null, "segregated_element": null, "method": "Periodic cells of alternating semiconductor and contact, each with two interfaces and its own orientation of the contact, which takes the strain. The learned potential PET-MAD chose each cell's endings and arrangement. Our DFT code then relaxed all but the semiconductor's middle in r²SCAN (PAW, 480 eV). A barrier joins r²SCAN's Fermi level to the bulk's HSE06 band edges through the electrostatic potential in that middle, with spin–orbit coupling in the valence edge. It and the interface energy are means of the cell's two interfaces. The interface energy is against the bulk semiconductor and the strained contact, whose strain energy is the learned potential's, at the chemical potentials given, which are in the middle of any range that is left free, and against the pure element for any added atoms. That with no reservoir has each cell at the potentials that favour it least, of those that the two crystals allow. A relaxation has settled once its forces are under 0.12 eV/Å and the next step promises under 0.03 eV, or once they are under 0.35 eV/Å and two steps have gained under 0.03 eV.", "check_against_measurements": {"summary": "This method failed its comparison with measurements on such contacts. Against 8 published barriers of cleanly laid or reacted contacts on bare 6H-SiC, it was 0.39 eV off (root mean square), and 0.18 eV too high on average. Seven more, on oxygen-covered 3C-SiC, were 0.71 eV too low. Over all 15, the difference between two contacts was 0.51 eV off, which is worse than the 0.41 eV of predicting none, and had the right sign in only 12 of 23 pairs that differ by 0.2 eV or more. Most compounds, and interface energies, are unchecked. The calculated gaps are 0.11 to 0.14 eV under the measured ones in Hara's thesis (Kyoto University). So these values are this method's, and aren't known to be a real contact's.", "properties": {}}, "notes": ["every interface is clean and at 0 K; the search lets the outer 3 to 4 Å of each crystal mix, which for a reactive metal can take up most or all of the contact, as that may be only 11 Å thick", "the search is short and can miss the lowest arrangement, and the barriers have no image lowering or band bending", "the k-mesh is shifted to leave out the zone's centre, so states at a band's very edge aren't sampled; a negative barrier means that the Fermi level lies in the band, and its size is rough", "VASP supplied the band edges' small steps from the k-mesh to the true extrema, and the spin–orbit shift"], "electron_barrier_eV": 0.53, "hole_barrier_eV": 1.69, "hse06_band_gap_eV": 2.22, "interface_energy_J_per_m2": 2.35, "interface_energy_with_no_reservoir_J_per_m2": 2.67, "values_are": "means over the cells", "cells_without_a_result": 0, "barrier_standard_error_eV": 0.19, "barrier_standard_error_is": "from the 0.27 eV by which such a contact's cells usually scatter", "chemical_potentials_against_the_elements_eV": {"Si": -0.29, "C": -0.42, "Re": -0.29}, "cells": [{"contact_face": "(100)", "contact_strains_percent": [2.1, 2.1], "area_angstrom2": 47.4, "formula": "C45Re27Si78", "electron_barrier_eV": 0.57, "hole_barrier_eV": 1.66, "interface_energy_J_per_m2": 2.33, "k_mesh": [4, 4, 1], "largest_force_eV_per_angstrom": 0.121, "relaxation_settled": true, "thickest_mixed_layer_angstrom": 0.0, "contact_atoms": 55, "contact_atoms_over_3.6_angstrom_from_the_semiconductors": 40, "structure_from_the_learned_potential": {"lattice_angstrom": [[3.079, 6.157, 0.0], [-6.157, 3.079, 0.0], [1.865, -2.206, 38.099]], "species": ["Si", "Re", "Re", "Si", "Si", "Re", "Si", "Re", "Si", "Re", "Si", "Si", "Si", "Si", "Si", "Si", "C", "C", "C", "C", "C", "Si", "Si", "Si", "Si", "Si", "C", "C", "C", "C", "C", "Si", "Si", "Si", "Si", "Si", "C", "C", "C", "C", "C", "Si", "Si", "Si", "Si", "Si", "C", "C", "C", "C", "C", "Si", "Si", "Si", "Si", "Si", "C", "C", "C", "C", "C", "Si", "Si", "Si", "Si", "Si", "C", "C", "C", "C", "C", "Si", "Si", "Si", "Si", "Si", "C", "C", "C", "C", "C", "Si", "Si", "Si", "Si", "Si", "C", "C", "C", "C", "C", "Si", "Si", "Si", "Si", "Si", "C", "C", "C", "C", "C", "Si", "Si", "Si", "Si", "Si", "Si", "Re", "Re", "Si", "Si", "Si", "Re", "Re", "Re", "Re", "Si", "Si", "Si", "Si", "Re", "Re", "Re", "Re", "Si", "Si", "Si", "Si", "Re", "Re", "Re", "Re", "Si", "Si", "Si", "Si", "Re", "Re", "Re", "Re", "Si", "Si", "Si", "Si", "Re", "Re", "Re", "Re", "Si", "Si"], "cartesian_positions_angstrom": [[0.637, 6.631, -14.388], [-2.178, 3.126, -14.366], [-3.688, 7.752, -14.327], [-3.968, 5.318, -14.32], [-1.833, 6.902, -13.041], [-4.911, 3.597, -12.974], [-0.417, 2.319, -12.79], [-0.392, 4.851, -12.668], [2.052, 5.862, -12.264], [-2.817, 1.533, -12.163], [-2.698, 3.96, -12.081], [-5.036, 4.504, -10.48], [1.3, 4.678, -10.378], [-1.26, 4.65, -10.317], [-1.185, 7.72, -10.286], [-1.384, 1.556, -10.226], [-4.629, 6.124, -9.412], [-1.535, 6.186, -9.278], [-4.641, 3.069, -9.276], [-1.503, 3.136, -9.201], [1.507, 6.139, -9.171], [-3.101, 6.156, -8.249], [-3.078, 3.122, -8.18], [0.035, 3.08, -8.168], [-3.08, 9.199, -8.158], [-0.008, 6.171, -8.118], [-3.091, 4.649, -7.102], [-3.087, 7.664, -7.09], [0.015, 1.53, -7.09], [-3.086, 1.572, -7.076], [0.008, 4.614, -7.065], [-1.546, 4.621, -5.996], [-1.535, 1.548, -5.994], [-4.616, 4.621, -5.989], [-1.546, 7.694, -5.99], [1.544, 4.614, -5.982], [-4.62, 3.079, -4.903], [1.539, 3.077, -4.896], [1.542, 6.162, -4.904], [-1.542, 3.084, -4.904], [-1.539, 6.157, -4.902], [0.0, 6.157, -3.81], [-3.079, 3.079, -3.81], [-3.079, 6.157, -3.81], [0.0, 0.0, -3.81], [0.0, 3.079, -3.81], [-3.079, 1.539, -2.721], [-3.079, 4.618, -2.721], [-3.079, 7.696, -2.721], [0.0, 1.539, -2.721], [0.0, 4.618, -2.721], [1.539, 4.618, -1.633], [-1.539, 1.539, -1.633], [-1.539, 4.618, -1.633], [-1.539, 7.696, -1.633], [-4.618, 4.618, -1.633], [1.539, 6.157, -0.544], [-1.539, 3.079, -0.544], [-1.539, 6.157, -0.544], [-4.618, 3.079, -0.544], [1.539, 3.079, -0.544], [-3.079, 6.157, 0.544], [0.0, 0.0, 0.544], [0.0, 3.079, 0.544], [0.0, 6.157, 0.544], [-3.079, 3.079, 0.544], [-3.079, 7.696, 1.633], [0.0, 1.539, 1.633], [0.0, 4.618, 1.633], [-3.079, 1.539, 1.633], [-3.079, 4.618, 1.633], [-1.539, 4.618, 2.721], [-1.539, 7.696, 2.721], [-4.618, 4.618, 2.721], [1.539, 4.618, 2.721], [-1.539, 1.539, 2.721], [-1.539, 6.157, 3.81], [-4.618, 3.079, 3.81], [1.539, 3.079, 3.81], [1.539, 6.157, 3.81], [-1.539, 3.079, 3.81], [-0.004, 3.074, 4.9], [-0.006, 6.166, 4.898], [-3.075, 3.072, 4.903], [-3.074, 6.148, 4.907], [0.003, 0.004, 4.89], [-0.035, 4.627, 5.97], [-3.064, 7.711, 5.973], [0.002, 1.528, 5.997], [-3.08, 4.592, 6.008], [-3.061, 1.544, 6.014], [1.521, 4.646, 7.0], [-1.534, 7.702, 7.09], [-4.621, 4.59, 7.097], [-1.549, 4.6, 7.107], [-1.509, 1.538, 7.116], [1.517, 3.117, 8.008], [-1.579, 6.134, 8.166], [1.536, 6.137, 8.166], [-4.598, 3.076, 8.249], [-1.491, 3.074, 8.265], [-3.185, 6.442, 9.176], [-0.029, 6.25, 9.187], [0.145, 3.164, 9.262], [-3.132, 8.778, 9.285], [-3.031, 2.889, 9.374], [-0.134, 4.808, 11.124], [-4.533, 5.799, 11.195], [0.02, 7.52, 11.21], [-4.846, 3.342, 11.307], [-0.691, 1.904, 11.839], [-2.208, 6.509, 11.866], [2.136, 5.561, 12.052], [-2.415, 3.97, 12.076], [0.154, 3.657, 13.4], [-1.409, 8.267, 13.462], [-4.249, 4.83, 13.496], [0.358, 6.386, 13.503], [-2.06, 3.027, 14.325], [-3.629, 7.656, 14.315], [-0.276, 0.94, 14.493], [-1.809, 5.554, 14.476], [0.124, 7.431, 15.727], [-4.491, 5.885, 15.713], [-4.656, 3.145, 15.827], [-0.038, 4.671, 15.808], [-2.294, 6.494, 16.716], [-0.757, 1.876, 16.716], [-2.524, 3.977, 16.811], [2.084, 5.51, 16.807], [-1.402, 8.276, 18.056], [0.139, 3.651, 18.05], [-4.313, 4.867, 18.144], [0.305, 6.402, 18.14], [-2.069, 3.044, 19.059], [-3.6, 7.67, 19.054], [-0.298, 0.944, 19.141], [-1.811, 5.561, 19.147], [0.11, 7.413, 20.389], [-4.481, 5.892, 20.369], [-4.655, 3.171, 20.478], [-0.045, 4.658, 20.51], [-2.282, 6.488, 21.394], [-0.773, 1.876, 21.366], [-2.524, 3.96, 21.462], [2.081, 5.512, 21.483], [-1.397, 8.31, 22.695], [0.173, 3.58, 22.755], [-4.24, 4.862, 23.002], [0.321, 6.455, 22.868]]}, "structure_relaxed_in_r2scan": {"lattice_angstrom": [[3.079, 6.157, 0.0], [-6.157, 3.079, 0.0], [1.45, -2.184, 38.11]], "species": ["Si", "Re", "Re", "Si", "Si", "Re", "Si", "Re", "Si", "Re", "Si", "Si", "Si", "Si", "Si", "Si", "C", "C", "C", "C", "C", "Si", "Si", "Si", "Si", "Si", "C", "C", "C", "C", "C", "Si", "Si", "Si", "Si", "Si", "C", "C", "C", "C", "C", "Si", "Si", "Si", "Si", "Si", "C", "C", "C", "C", "C", "Si", "Si", "Si", "Si", "Si", "C", "C", "C", "C", "C", "Si", "Si", "Si", "Si", "Si", "C", "C", "C", "C", "C", "Si", "Si", "Si", "Si", "Si", "C", "C", "C", "C", "C", "Si", "Si", "Si", "Si", "Si", "C", "C", "C", "C", "C", "Si", "Si", "Si", "Si", "Si", "C", "C", "C", "C", "C", "Si", "Si", "Si", "Si", "Si", "Si", "Re", "Re", "Si", "Si", "Si", "Re", "Re", "Re", "Re", "Si", "Si", "Si", "Si", "Re", "Re", "Re", "Re", "Si", "Si", "Si", "Si", "Re", "Re", "Re", "Re", "Si", "Si", "Si", "Si", "Re", "Re", "Re", "Re", "Si", "Si", "Si", "Si", "Re", "Re", "Re", "Re", "Si", "Si"], "cartesian_positions_angstrom": [[0.634, 6.566, -14.389], [-2.14, 3.04, -14.398], [-3.659, 7.762, -14.328], [-3.933, 5.286, -14.342], [-1.83, 6.85, -13.07], [-4.887, 3.601, -12.962], [-0.445, 2.262, -12.774], [-0.398, 4.808, -12.728], [2.04, 5.841, -12.254], [-2.8, 1.514, -12.181], [-2.671, 3.933, -12.135], [-5.045, 4.495, -10.47], [1.3, 4.665, -10.356], [-1.216, 4.631, -10.305], [-1.173, 7.716, -10.294], [-1.396, 1.543, -10.221], [-4.618, 6.113, -9.399], [-1.525, 6.177, -9.285], [-4.638, 3.058, -9.27], [-1.507, 3.128, -9.195], [1.511, 6.138, -9.154], [-3.092, 6.15, -8.244], [-3.077, 3.119, -8.175], [0.038, 3.076, -8.165], [-3.078, 9.185, -8.153], [-0.004, 6.171, -8.109], [-3.088, 4.641, -7.094], [-3.086, 7.658, -7.079], [0.013, 1.526, -7.09], [-3.082, 1.568, -7.07], [0.007, 4.611, -7.061], [-1.544, 4.619, -5.992], [-1.532, 1.546, -5.992], [-4.616, 4.616, -5.992], [-1.543, 7.691, -5.99], [1.542, 4.61, -5.977], [-4.621, 3.075, -4.901], [1.538, 3.07, -4.894], [1.544, 6.16, -4.902], [-1.541, 3.081, -4.901], [-1.538, 6.156, -4.898], [0.0, 6.157, -3.81], [-3.079, 3.079, -3.81], [-3.079, 6.157, -3.81], [0.0, 0.0, -3.81], [0.0, 3.079, -3.81], [-3.079, 1.539, -2.721], [-3.079, 4.618, -2.721], [-3.079, 7.696, -2.721], [0.0, 1.539, -2.721], [0.0, 4.618, -2.721], [1.539, 4.618, -1.633], [-1.539, 1.539, -1.633], [-1.539, 4.618, -1.633], [-1.539, 7.696, -1.633], [-4.618, 4.618, -1.633], [1.539, 6.157, -0.544], [-1.539, 3.079, -0.544], [-1.539, 6.157, -0.544], [-4.618, 3.079, -0.544], [1.539, 3.079, -0.544], [-3.079, 6.157, 0.544], [0.0, 0.0, 0.544], [0.0, 3.079, 0.544], [0.0, 6.157, 0.544], [-3.079, 3.079, 0.544], [-3.079, 7.696, 1.633], [0.0, 1.539, 1.633], [0.0, 4.618, 1.633], [-3.079, 1.539, 1.633], [-3.079, 4.618, 1.633], [-1.539, 4.618, 2.721], [-1.539, 7.696, 2.721], [-4.618, 4.618, 2.721], [1.539, 4.618, 2.721], [-1.539, 1.539, 2.721], [-1.539, 6.157, 3.81], [-4.618, 3.079, 3.81], [1.539, 3.079, 3.81], [1.539, 6.157, 3.81], [-1.539, 3.079, 3.81], [-0.003, 3.076, 4.904], [-0.004, 6.161, 4.895], [-3.076, 3.073, 4.901], [-3.073, 6.154, 4.903], [0.003, 0.009, 4.891], [-0.032, 4.625, 5.981], [-3.07, 7.714, 5.974], [-0.003, 1.533, 6.0], [-3.088, 4.606, 5.991], [-3.063, 1.534, 5.996], [1.522, 4.642, 7.016], [-1.527, 7.704, 7.07], [-4.614, 4.61, 7.091], [-1.57, 4.604, 7.1], [-1.524, 1.544, 7.108], [1.511, 3.117, 8.065], [-1.604, 6.141, 8.152], [1.529, 6.147, 8.172], [-4.552, 3.087, 8.19], [-1.534, 3.063, 8.249], [-3.177, 6.513, 9.225], [-0.06, 6.244, 9.176], [0.066, 3.209, 9.237], [-3.047, 8.845, 9.184], [-3.044, 2.924, 9.411], [-0.551, 4.797, 11.109], [-4.848, 5.849, 11.28], [-0.178, 7.414, 11.225], [-5.265, 3.342, 11.287], [-0.98, 1.829, 11.962], [-2.495, 6.449, 11.829], [1.658, 5.511, 12.237], [-2.832, 3.939, 11.981], [-0.215, 3.625, 13.396], [-1.781, 8.247, 13.37], [-4.613, 4.739, 13.549], [-0.092, 6.356, 13.588], [-2.502, 3.001, 14.293], [-3.929, 7.614, 14.401], [-0.68, 0.946, 14.525], [-2.219, 5.488, 14.474], [-0.272, 7.425, 15.755], [-4.929, 5.87, 15.723], [-5.07, 3.117, 15.842], [-0.462, 4.679, 15.864], [-2.689, 6.485, 16.694], [-1.164, 1.9, 16.744], [-2.941, 3.968, 16.848], [1.703, 5.505, 16.786], [-1.794, 8.236, 18.085], [-0.247, 3.661, 18.09], [-4.729, 4.83, 18.164], [-0.068, 6.371, 18.163], [-2.478, 2.992, 19.055], [-4.011, 7.646, 19.03], [-0.71, 0.92, 19.138], [-2.237, 5.536, 19.137], [-0.325, 7.384, 20.407], [-4.894, 5.901, 20.378], [-5.06, 3.167, 20.484], [-0.47, 4.689, 20.526], [-2.684, 6.509, 21.38], [-1.203, 1.868, 21.342], [-2.942, 3.978, 21.461], [1.703, 5.48, 21.495], [-1.824, 8.321, 22.714], [-0.23, 3.551, 22.734], [-4.63, 4.859, 22.979], [-0.052, 6.453, 22.85]]}}, {"contact_face": "(100)", "contact_strains_percent": [2.1, 2.1], "area_angstrom2": 47.4, "formula": "C50Re27Si84", "electron_barrier_eV": 0.49, "hole_barrier_eV": 1.73, "interface_energy_J_per_m2": 2.37, "rough_electron_barriers_at_the_semiconductors_upper_and_lower_faces_from_the_field_in_its_middle_eV": [0.39, 0.6], "k_mesh": [4, 4, 1], "largest_force_eV_per_angstrom": 0.173, "relaxation_settled": true, "thickest_mixed_layer_angstrom": 0.3, "contact_atoms": 55, "contact_atoms_over_3.6_angstrom_from_the_semiconductors": 37, "structure_from_the_learned_potential": {"lattice_angstrom": [[3.079, 6.157, 0.0], [-6.157, 3.079, 0.0], [0.47, -2.842, 40.456]], "species": ["Si", "Re", "Si", "Re", "Re", "Re", "Si", "Si", "Si", "Re", "Re", "Si", "Si", "Si", "Si", "Si", "Si", "C", "C", "C", "C", "C", "Si", "Si", "Si", "Si", "Si", "C", "C", "C", "C", "C", "Si", "Si", "Si", "Si", "Si", "C", "C", "C", "C", "C", "Si", "Si", "Si", "Si", "Si", "C", "C", "C", "C", "C", "Si", "Si", "Si", "Si", "Si", "C", "C", "C", "C", "C", "Si", "Si", "Si", "Si", "Si", "C", "C", "C", "C", "C", "Si", "Si", "Si", "Si", "Si", "C", "C", "C", "C", "C", "Si", "Si", "Si", "Si", "Si", "C", "C", "C", "C", "C", "Si", "Si", "Si", "Si", "Si", "C", "C", "C", "C", "C", "Si", "Si", "Si", "Si", "Si", "C", "C", "C", "C", "C", "Si", "Si", "Si", "Si", "Si", "Re", "Si", "Si", "Si", "Re", "Re", "Si", "Si", "Re", "Si", "Re", "Si", "Si", "Si", "Re", "Re", "Re", "Re", "Si", "Si", "Si", "Si", "Re", "Re", "Re", "Re", "Si", "Si", "Si", "Si", "Re", "Re", "Re", "Re", "Si", "Si", "Si", "Si", "Re", "Re", "Re", "Re", "Si", "Si"], "cartesian_positions_angstrom": [[-2.204, 1.939, -14.618], [-0.221, 3.727, -14.61], [-3.804, 6.546, -14.572], [-1.706, 8.372, -14.518], [-2.016, 5.62, -13.179], [-0.452, 0.979, -13.17], [0.671, 5.444, -13.01], [-3.867, 3.911, -12.965], [-1.258, 3.327, -12.389], [-0.131, 7.712, -12.325], [1.288, 3.071, -12.309], [-2.905, 7.866, -12.252], [-1.748, 1.496, -10.44], [-1.958, 4.687, -10.373], [-1.463, 7.745, -10.328], [1.618, 4.449, -10.326], [-4.329, 4.739, -10.284], [1.538, 6.104, -9.358], [-1.534, 3.059, -9.336], [-4.633, 3.131, -9.275], [-1.556, 6.184, -9.265], [-4.585, 6.169, -9.08], [-0.005, 6.134, -8.208], [-0.008, 0.012, -8.206], [-3.074, 3.084, -8.188], [-0.03, 3.078, -8.173], [-3.045, 6.177, -8.092], [0.004, 7.687, -7.11], [-0.026, 1.535, -7.094], [-0.013, 4.621, -7.088], [-3.065, 7.736, -7.065], [-3.06, 4.606, -7.063], [-4.625, 4.615, -6.0], [1.537, 4.626, -5.994], [-1.548, 1.535, -5.994], [-1.528, 7.707, -5.989], [-1.534, 4.616, -5.977], [-4.614, 3.085, -4.899], [1.537, 3.08, -4.91], [1.534, 6.158, -4.899], [-1.538, 3.074, -4.898], [-1.538, 6.162, -4.899], [0.0, 6.157, -3.81], [-3.079, 3.079, -3.81], [-3.079, 6.157, -3.81], [0.0, 0.0, -3.81], [0.0, 3.079, -3.81], [-3.079, 1.539, -2.721], [-3.079, 4.618, -2.721], [-3.079, 7.696, -2.721], [0.0, 1.539, -2.721], [0.0, 4.618, -2.721], [1.539, 4.618, -1.633], [-1.539, 1.539, -1.633], [-1.539, 4.618, -1.633], [-1.539, 7.696, -1.633], [-4.618, 4.618, -1.633], [1.539, 6.157, -0.544], [-1.539, 3.079, -0.544], [-1.539, 6.157, -0.544], [-4.618, 3.079, -0.544], [1.539, 3.079, -0.544], [-3.079, 6.157, 0.544], [0.0, 0.0, 0.544], [0.0, 3.079, 0.544], [0.0, 6.157, 0.544], [-3.079, 3.079, 0.544], [-3.079, 7.696, 1.633], [0.0, 1.539, 1.633], [0.0, 4.618, 1.633], [-3.079, 1.539, 1.633], [-3.079, 4.618, 1.633], [-1.539, 4.618, 2.721], [-1.539, 7.696, 2.721], [-4.618, 4.618, 2.721], [1.539, 4.618, 2.721], [-1.539, 1.539, 2.721], [-1.539, 6.157, 3.81], [-4.618, 3.079, 3.81], [1.539, 3.079, 3.81], [1.539, 6.157, 3.81], [-1.539, 3.079, 3.81], [-0.001, 3.078, 4.899], [0.002, 6.154, 4.898], [-3.078, 3.075, 4.898], [-3.079, 6.156, 4.896], [0.001, -0.0, 4.899], [-3.082, 7.694, 5.987], [-3.078, 4.616, 5.988], [0.003, 7.691, 5.992], [-0.002, 4.616, 5.992], [0.002, 1.54, 5.994], [-1.542, 7.685, 7.068], [-4.613, 4.623, 7.078], [-1.543, 4.617, 7.078], [1.538, 4.614, 7.078], [-1.536, 1.533, 7.082], [-4.616, 3.071, 8.144], [-1.513, 3.08, 8.174], [1.517, 6.144, 8.177], [-1.573, 6.153, 8.178], [-4.59, 6.164, 8.19], [-3.073, 3.077, 9.219], [-3.075, 9.211, 9.226], [-0.049, 6.151, 9.257], [0.042, 3.071, 9.274], [-3.078, 6.167, 9.329], [-3.114, 1.556, 10.287], [0.054, 1.495, 10.289], [-3.048, 4.6, 10.382], [-0.017, 4.627, 10.385], [-3.098, 7.72, 10.432], [-1.523, 1.364, 11.318], [-1.524, 4.231, 11.398], [-4.594, 4.391, 11.431], [-1.531, 7.994, 11.466], [1.471, 5.059, 11.498], [-1.526, 2.801, 13.28], [-0.12, 7.132, 13.294], [0.907, 2.522, 13.29], [-3.253, 7.526, 13.646], [-4.492, 3.046, 13.861], [0.507, 4.949, 14.13], [-0.686, 0.661, 14.18], [-2.018, 4.9, 14.237], [-3.834, 5.882, 15.335], [-0.501, 3.106, 15.589], [-2.52, 1.434, 15.642], [-1.982, 7.674, 15.757], [-3.399, 3.666, 16.395], [1.292, 5.311, 16.414], [-1.187, 5.488, 16.609], [0.297, 0.91, 16.572], [-1.577, 2.862, 17.852], [-3.153, 7.442, 17.843], [-0.386, 7.298, 18.004], [1.192, 2.67, 17.94], [-0.634, 0.424, 18.81], [-2.21, 5.047, 18.833], [-4.292, 3.273, 18.974], [0.322, 4.796, 18.956], [-2.397, 1.315, 20.188], [-3.976, 5.942, 20.213], [-2.113, 7.642, 20.291], [-0.561, 3.024, 20.284], [-3.348, 3.738, 21.192], [1.269, 5.266, 21.187], [-1.249, 5.52, 21.283], [0.288, 0.901, 21.294], [-1.572, 2.858, 22.538], [-3.106, 7.463, 22.541], [-0.364, 7.306, 22.614], [1.175, 2.685, 22.633], [-0.666, 0.431, 23.507], [-2.175, 5.06, 23.533], [-4.283, 3.27, 23.614], [0.331, 4.808, 23.631], [-2.433, 1.332, 24.858], [-3.943, 5.929, 24.869], [-2.096, 7.671, 25.022], [-0.568, 3.052, 25.022]]}, "structure_relaxed_in_r2scan": {"lattice_angstrom": [[3.079, 6.157, 0.0], [-6.157, 3.079, 0.0], [0.317, -3.103, 40.477]], "species": ["Si", "Re", "Si", "Re", "Re", "Re", "Si", "Si", "Si", "Re", "Re", "Si", "Si", "Si", "Si", "Si", "Si", "C", "C", "C", "C", "C", "Si", "Si", "Si", "Si", "Si", "C", "C", "C", "C", "C", "Si", "Si", "Si", "Si", "Si", "C", "C", "C", "C", "C", "Si", "Si", "Si", "Si", "Si", "C", "C", "C", "C", "C", "Si", "Si", "Si", "Si", "Si", "C", "C", "C", "C", "C", "Si", "Si", "Si", "Si", "Si", "C", "C", "C", "C", "C", "Si", "Si", "Si", "Si", "Si", "C", "C", "C", "C", "C", "Si", "Si", "Si", "Si", "Si", "C", "C", "C", "C", "C", "Si", "Si", "Si", "Si", "Si", "C", "C", "C", "C", "C", "Si", "Si", "Si", "Si", "Si", "C", "C", "C", "C", "C", "Si", "Si", "Si", "Si", "Si", "Re", "Si", "Si", "Si", "Re", "Re", "Si", "Si", "Re", "Si", "Re", "Si", "Si", "Si", "Re", "Re", "Re", "Re", "Si", "Si", "Si", "Si", "Re", "Re", "Re", "Re", "Si", "Si", "Si", "Si", "Re", "Re", "Re", "Re", "Si", "Si", "Si", "Si", "Re", "Re", "Re", "Re", "Si", "Si"], "cartesian_positions_angstrom": [[-2.262, 2.174, -14.622], [-0.324, 3.99, -14.526], [-3.953, 6.871, -14.667], [-1.796, 8.633, -14.547], [-2.196, 5.968, -13.364], [-0.541, 1.274, -13.075], [0.659, 5.681, -13.031], [-3.921, 4.104, -13.002], [-1.466, 3.607, -12.4], [-0.259, 7.864, -12.367], [1.34, 3.26, -12.321], [-2.95, 8.154, -12.259], [-1.678, 1.509, -10.512], [-1.901, 4.595, -10.268], [-1.433, 7.757, -10.312], [1.588, 4.49, -10.292], [-4.287, 4.729, -10.295], [1.53, 6.134, -9.359], [-1.53, 3.015, -9.279], [-4.635, 3.126, -9.256], [-1.551, 6.18, -9.271], [-4.593, 6.163, -9.098], [0.005, 6.14, -8.205], [-0.011, 0.014, -8.199], [-3.074, 3.066, -8.17], [-0.02, 3.059, -8.157], [-3.054, 6.177, -8.098], [-0.002, 7.678, -7.093], [-0.017, 1.525, -7.074], [-0.012, 4.617, -7.088], [-3.065, 7.726, -7.059], [-3.059, 4.605, -7.066], [-4.618, 4.607, -5.993], [1.535, 4.623, -5.995], [-1.546, 1.529, -5.99], [-1.53, 7.699, -5.984], [-1.534, 4.613, -5.979], [-4.614, 3.075, -4.894], [1.537, 3.076, -4.908], [1.536, 6.153, -4.895], [-1.537, 3.07, -4.896], [-1.541, 6.155, -4.895], [0.0, 6.157, -3.81], [-3.079, 3.079, -3.81], [-3.079, 6.157, -3.81], [0.0, 0.0, -3.81], [0.0, 3.079, -3.81], [-3.079, 1.539, -2.721], [-3.079, 4.618, -2.721], [-3.079, 7.696, -2.721], [0.0, 1.539, -2.721], [0.0, 4.618, -2.721], [1.539, 4.618, -1.633], [-1.539, 1.539, -1.633], [-1.539, 4.618, -1.633], [-1.539, 7.696, -1.633], [-4.618, 4.618, -1.633], [1.539, 6.157, -0.544], [-1.539, 3.079, -0.544], [-1.539, 6.157, -0.544], [-4.618, 3.079, -0.544], [1.539, 3.079, -0.544], [-3.079, 6.157, 0.544], [0.0, 0.0, 0.544], [0.0, 3.079, 0.544], [0.0, 6.157, 0.544], [-3.079, 3.079, 0.544], [-3.079, 7.696, 1.633], [0.0, 1.539, 1.633], [0.0, 4.618, 1.633], [-3.079, 1.539, 1.633], [-3.079, 4.618, 1.633], [-1.539, 4.618, 2.721], [-1.539, 7.696, 2.721], [-4.618, 4.618, 2.721], [1.539, 4.618, 2.721], [-1.539, 1.539, 2.721], [-1.539, 6.157, 3.81], [-4.618, 3.079, 3.81], [1.539, 3.079, 3.81], [1.539, 6.157, 3.81], [-1.539, 3.079, 3.81], [-0.002, 3.075, 4.897], [0.001, 6.151, 4.898], [-3.081, 3.078, 4.897], [-3.078, 6.159, 4.896], [-0.0, 0.004, 4.9], [-3.072, 7.699, 5.988], [-3.072, 4.62, 5.981], [0.007, 7.691, 5.986], [0.009, 4.611, 5.988], [0.001, 1.543, 5.998], [-1.532, 7.688, 7.074], [-4.607, 4.629, 7.072], [-1.536, 4.617, 7.068], [1.544, 4.614, 7.08], [-1.541, 1.539, 7.087], [-4.601, 3.086, 8.139], [-1.51, 3.092, 8.172], [1.522, 6.145, 8.171], [-1.561, 6.14, 8.166], [-4.604, 6.163, 8.187], [-3.064, 3.088, 9.226], [-3.064, 9.23, 9.208], [-0.048, 6.155, 9.256], [0.03, 3.067, 9.283], [-3.072, 6.17, 9.302], [-3.115, 1.56, 10.278], [0.013, 1.496, 10.296], [-3.061, 4.626, 10.398], [-0.01, 4.619, 10.402], [-3.052, 7.724, 10.357], [-1.57, 1.342, 11.348], [-1.533, 4.282, 11.442], [-4.652, 4.445, 11.449], [-1.525, 8.009, 11.437], [1.569, 5.002, 11.419], [-1.725, 2.801, 13.314], [-0.386, 7.105, 13.319], [0.677, 2.489, 13.336], [-3.686, 7.602, 13.597], [-4.761, 3.036, 13.851], [0.104, 4.968, 14.342], [-0.931, 0.673, 14.264], [-2.338, 4.934, 14.237], [-4.146, 5.896, 15.355], [-0.746, 3.048, 15.631], [-2.784, 1.455, 15.644], [-2.3, 7.679, 15.736], [-3.674, 3.691, 16.43], [1.018, 5.364, 16.524], [-1.507, 5.515, 16.685], [0.018, 0.886, 16.623], [-1.867, 2.884, 17.852], [-3.41, 7.423, 17.888], [-0.667, 7.314, 18.024], [0.894, 2.671, 17.977], [-0.927, 0.42, 18.847], [-2.538, 5.054, 18.889], [-4.575, 3.292, 19.001], [0.028, 4.818, 18.94], [-2.668, 1.347, 20.21], [-4.287, 5.967, 20.256], [-2.356, 7.644, 20.312], [-0.828, 3.057, 20.326], [-3.593, 3.734, 21.209], [0.972, 5.289, 21.188], [-1.54, 5.499, 21.275], [0.021, 0.898, 21.296], [-1.836, 2.815, 22.579], [-3.426, 7.476, 22.522], [-0.67, 7.296, 22.621], [0.865, 2.67, 22.672], [-0.959, 0.442, 23.54], [-2.476, 5.042, 23.496], [-4.585, 3.252, 23.602], [0.05, 4.848, 23.652], [-2.739, 1.323, 24.871], [-4.188, 5.969, 24.87], [-2.382, 7.702, 25.075], [-0.774, 3.006, 24.956]]}}], "notes_on_the_results": {"notes": ["the search could add or remove atoms at the chemical potentials given, as if from a reservoir, and the interface energy includes what that gained; had the two crystals been their only source, with pure elements left over, the same cells would give 2.67 J/m², or less if those elements reacted in turn"]}, "run_times": ["structure search with the learned potential PET-MAD, 2 runs (150 to 161 atoms): 763 to 1,141 s each on 16 vCPUs (AMD EPYC).", "r²SCAN relaxation in our DFT code, 2 runs (150 to 161 atoms): 184 to 289 s each on 16 vCPUs (AMD EPYC, Intel Xeon).", "r²SCAN single point in our DFT code (150 atoms): 339 s on 16 vCPUs (AMD EPYC).", "r²SCAN single point in our DFT code (161 atoms): 133 s on 16 vCPUs (AMD EPYC)."]}